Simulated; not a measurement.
{"formula": "Sc2NiSi2", "space_group": "C2/m", "property": "surface energy and work function", "of": {"face": "(0 0 1)", "termination": "Sc, with Si at 0.16 Å beneath it as cut"}, "method": {"name": "r²SCAN on a slab", "program": "dft", "known_error": "In our r²SCAN tests on four faces of Fe and Ni, work functions were 0.25 to 1.0 eV too low, and Fe's mean surface energy matched measurement; other magnets' are untested."}, "notes": ["The slab was started in the crystal's magnetic order, and no other was tried at the face.", "The surface stress is rough: in our test on one face of a metal, it went from 0.8 to 1.9 N/m with the mesh and the thickness.", "The cut breaks 25.8 Sc–Sc (3.19 to 3.57 Å), 20.7 Sc–Si (2.81 Å) and 5.2 Si–Si (2.43 Å) bonds per nm², for the two new faces together.", "The slab is bare and stoichiometric. A learned potential (PET-OMat) chose its cut and starting positions, from which r²SCAN relaxed it. A reconstruction may have been missed, and no other thickness was tried.", "The remaining notes are on the crystal's structure and ground state.", "r²SCAN can give a metal moments that are too large, or that the real one lacks, and can choose the wrong order."], "values": {"surface_energy_J_per_m2": 1.53, "work_function_eV": 3.57, "tensile_surface_stress_averaged_over_directions_N_per_m": 2.1, "outer_atoms_move_out_from_slab_middle_A": {"Sc": -0.04}}, "structure": {"cell": {"a": 9.726, "b": 3.98, "c": 9.439, "beta": 118.14}, "sites": [["Sc", "4i", 0.0023, 0, 0.3266], ["Sc", "4i", 0.1856, 0, 0.1025], ["Ni", "4i", 0.2749, 0, 0.64], ["Si", "4i", 0.3555, 0, 0.4351], ["Si", "4i", 0.4873, 0, 0.122]], "relaxed_in": "r²SCAN", "starting_structure": "a calculated one from the Alexandria database", "slab": {"atoms": 20, "thickness_A": 16.6, "surface_cell": {"a": 3.98, "b": 5.25, "gamma": 67.7}}}, "ground_state": {"method": "r²SCAN", "program": "dft", "energy_above_hull_meV_per_atom": 3, "magnetic_order": "ferromagnetic"}, "run_times": {"this_property": ["The learned potential PET-OMat, first guess at the structure, which DFT may not use (10 atoms): 8 s on 4 vCPUs (AMD EPYC).", "The learned potential PET-OMat, screening and relaxations of candidate slabs, 3 runs (at most 96 atoms): from 27 s (1 face) to 2.3 min (15 faces) on 16 vCPUs, summing to 3.5 min.", "r²SCAN relaxation in a fixed cell, 3 runs (spin-polarised, cell with vacuum, 5 steps): from 34 s (20 atoms, 100 k-points) to 4.0 min (60 atoms, 16 k-points) on 16 vCPUs, summing to 5.6 min.", "r²SCAN single point, 6 runs (spin-polarised): from 34 s (20 atoms, 196 k-points, cell with vacuum) to 1.8 min (10 atoms, 1,372 k-points) on 16 vCPUs, summing to 7.3 min.", "Together these used 4.4 vCPU-hours.", "These runs were for 3 cuts of its faces together."]}}